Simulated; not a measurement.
{"formula": "TiAuGaAl", "space_group": "Pmmm", "property": "relaxed structure and formation energy", "method": {"name": "r²SCAN", "program": "our DFT code", "known_error": "On alloys and other crystals with few anions or none in our tests, it missed measured formation enthalpies by 0.05 eV per atom and volumes by 1.5% on average. Its competing phases and elements may have used any of our builds. Put on one zero, their energies agreed within 0.13 meV per atom in nine of ten, but about one magnetic run in fifty ended in another state."}, "notes": ["A learned potential took the relaxation's first steps, and DFT finished it. No distortion of lower symmetry was looked for, except any that an order of spins or orbitals brings, so the crystal may be unstable against one.", "The values with spin–orbit coupling rest on a further run, with no atom moved. All the others leave it out. In our tests on six compounds, our DFT code and VASP differed by 0.01 eV per atom on average in the coupling's effect on the formation energy.", "The hull is built from a list of measured and predicted phases of these elements, in the same method. Most of those were relaxed by a learned potential and then loosely by DFT, which in a few left the potential's cell as it was.", "In our tests the cohesive energies of 22 transition metals missed by 0.4 eV per atom on average, and a compound carries its elements' errors in proportion.", "The states at the Fermi level are averaged over about 0.1 eV.", "Our list of phases has no other structure of this formula, so none was compared."], "structure": {"cell": {"a": 3.851, "b": 3.96, "c": 4.135}, "sites": [["Ti", "1a", 0, 0, 0], ["Au", "1g", 0, 0.5, 0.5], ["Ga", "1f", 0.5, 0.5, 0], ["Al", "1d", 0.5, 0, 0.5]], "relaxed_in": "r²SCAN", "before_relaxation": {"source": "a calculated one from the Alexandria database", "space_group": "Pmmm", "cell": {"a": 3.868, "b": 3.996, "c": 4.191}, "sites": [["Ti", "1a", 0, 0, 0], ["Au", "1g", 0, 0.5, 0.5], ["Ga", "1f", 0.5, 0.5, 0], ["Al", "1d", 0.5, 0, 0.5]]}}, "values": {"formation_energy_eV_per_atom": -0.484, "energy_above_hull_meV_per_atom": 19, "cohesive_energy_eV_per_atom": 4.12, "band_gap_eV": 0.0, "states_at_fermi_level_per_eV_per_atom": 0.48, "unenhanced_sommerfeld_coefficient_mJ_per_K2_per_mol_of_atoms": 1.14, "density_g_per_cm3": 8.99, "volume_Å3_per_atom": 15.76, "magnetic_order": "none", "formation_energy_with_spin_orbit_eV_per_atom": -0.503, "band_gap_with_spin_orbit_eV": 0.0, "states_at_fermi_level_with_spin_orbit_per_eV_per_atom": 0.47, "dimensions_of_bonding": 3, "is_polar": false, "nearest_neighbours_Å": {"Au–Al": 2.76, "Ti–Ga": 2.76}, "neighbours": {"Ti": "4 Ga at 2.76 Å, 4 Al at 2.83 Å and 4 Au at 2.86 Å [cuboctahedron]", "Au": "4 Al at 2.76 Å, 4 Ga at 2.83 Å and 4 Ti at 2.86 Å [cuboctahedron]", "Ga": "4 Ti at 2.76 Å, 4 Au at 2.83 Å and 4 Al at 2.86 Å [cuboctahedron]", "Al": "4 Au at 2.76 Å, 4 Ti at 2.83 Å and 4 Ga at 2.86 Å [cuboctahedron]"}, "shortest_distances_of_other_pairs_Å": {"Ti–Ti": 3.85, "Au–Au": 3.85, "Ga–Ga": 3.85, "Al–Al": 3.85}, "lowest_mixture_of_other_formulas": [{"formula": "AuAl2", "space_group": "Fm-3m", "share_of_atoms": 0.25, "formation_energy_eV_per_atom": -0.483, "structure_is_from": "the Materials Project"}, {"formula": "TiGa2", "space_group": "I4_1/amd", "share_of_atoms": 0.25, "formation_energy_eV_per_atom": -0.483, "structure_is_from": "the Materials Project"}, {"formula": "TiAuAl", "space_group": "P6_3/mmc", "share_of_atoms": 0.25, "formation_energy_eV_per_atom": -0.555, "structure_is_from": "the Materials Project"}, {"formula": "TiAuGa", "space_group": "P6_3mc", "share_of_atoms": 0.25, "formation_energy_eV_per_atom": -0.489, "structure_is_from": "our own calculations"}], "energy_above_that_mixture_meV_per_atom": 19}, "notes_on_the_results": {"notes": ["The formation energy is relative to ω-Ti (lower in r²SCAN than its usual form), fcc Au, α-Ga and fcc Al.", "No lower state came from starting with parallel or opposed spins."]}, "run_times": {"relaxation_and_ground_state": ["The learned potential PET-MAD, first guess at the structure, which DFT may not use (4 atoms): 14 s on 4 vCPUs (Intel Xeon).", "Our DFT code, r²SCAN single point, 11 runs: from 6 s (4 atoms, 128 k-points, spin-polarised) to 15 s (8 atoms, 250 k-points, spin-polarised, light settings) on 4 vCPUs (AMD EPYC), summing to 1.9 min.", "Our DFT code, r²SCAN relaxation (4 atoms, 588 k-points, 6 steps): 14 s on 4 vCPUs (AMD EPYC).", "Our DFT code, r²SCAN relaxation (4 atoms, 3,168 k-points, 5 steps): 13 s on 16 vCPUs (AMD EPYC).", "Our DFT code, r²SCAN single point with band energies (4 atoms, 686 k-points, bands at 530 k-points): 14 s on 4 vCPUs (AMD EPYC).", "Our DFT code, r²SCAN single point with density of states (4 atoms, 2,304 k-points): 20 s on 4 vCPUs (AMD EPYC).", "Our DFT code, r²SCAN+SOC single point with density of states (4 atoms, 2,304 k-points): 22 s on 16 vCPUs (AMD EPYC).", "Together these used 21 vCPU-minutes."]}}